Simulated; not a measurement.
{"formula": "V4MoSb4", "space_group": "I4/m", "property": "Mössbauer parameters", "of": {"nucleus": "121Sb"}, "method": {"name": "r²SCAN", "program": "dft", "known_error": "In our tests its isomer shifts missed 16 measured ones by 0.5 mm/s on average, and its quadrupole couplings missed 83 measured ones of various elements, three of them Sb's, by 10% in the median."}, "notes": ["The parameters are for atoms at rest. Velocities are for the γ ray of 37.13 keV. The coupling is eQVzz, for the ground level's tabulated quadrupole moment Q of −543 mb (Stone, IAEA, INDC(NDS)-0833, 2021).", "The hyperfine field rests on the calculated magnetic order, leaves out its orbital and dipolar parts, and isn't given as a value. At Sb in Pd₂MnSb it was 15% too large (Phys. Rev. C 13, OSTI 7362589).", "The isomer shift is against InSb, from the density at the nucleus by a straight line that is fitted to the measured shifts of 16 sites. In our tests that line put InSb itself at +0.47 mm/s, and not at zero. How well it ranks similar crystals hasn't been tested.", "Spin–orbit coupling is left out, which can move the gradients at and beside Sb. In our tests it moved some heavy elements' by next to nothing, and Bi's in Bi₂Se₃ by over half.", "The gradients are those of the magnetic state, whose order, uneven filling of the orbitals or slight distortion can give a site a gradient or an asymmetry that the structure's symmetry forbids.", "The remaining notes are on the crystal's structure and ground state.", "r²SCAN can give a metal moments that are too large, or that the real one lacks, and can choose the wrong order."], "values": {"sites": {"Sb": {"isomer_shift_mm_per_s": 0.2, "quadrupole_coupling_mm_per_s": 6.72, "Vzz_1e21_V_per_m2": -15.3, "asymmetry": 0.25, "Vzz_axis": "at right angles to c", "contact_hyperfine_field_T": null}}}, "structure": {"cell": {"a": 10.113, "c": 3.444}, "sites": [["V", "8h", 0.3166, 0.3895, 0], ["Mo", "2a", 0, 0, 0], ["Sb", "8h", 0.067, 0.287, 0]], "relaxed_in": "r²SCAN", "starting_structure": "a calculated one, made by putting other elements into a structure from the Materials Project or the Crystallography Open Database and relaxing it with the learned potential PET-OMat"}, "ground_state": {"method": "r²SCAN", "program": "dft", "energy_above_hull_meV_per_atom": 60, "magnetic_order": "antiferromagnetic"}, "notes_on_the_results": {"notes": ["At Sb the calculation gives a contact hyperfine field of size 5.7 T.", "By Löwdin's projections, Sb's valence shell holds 1.66 s and 3.59 p electrons, of which the p orbital along the axis of Vzz holds 1.30 electrons, and the two across it 1.15 each on average. These counts move charge from anions to cations, so they compare only between sites with like neighbours, and to about 0.03 electron. In our tests an imbalance of under 0.2 electron followed the gradient poorly. In a few test crystals an s electron was worth about −19 mm/s of shift, and a p electron +1."]}, "run_times": {"this_property": ["r²SCAN single point with electric field gradients, 2 runs (18 atoms, spin-polarised): 62 s (252 k-points) and 1.7 min (550 k-points) on 16 vCPUs (AMD EPYC).", "r²SCAN single point (18 atoms, 252 k-points, spin-polarised): 88 s on 16 vCPUs (AMD EPYC).", "Together these used 67 vCPU-minutes."]}}